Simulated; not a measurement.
{"formula": "RbCuAm2S4", "space_group": "Cmcm", "property": "plasma frequency and Fermi velocity", "method": {"name": "r²SCAN", "program": "The DFT code and BoltzTraP2 26.3.1", "known_error": "In our tests on 28 metals, its plasma frequencies missed the measured ones by 13% in the median and were mostly too high, most of all in the magnets Fe and FeSn, at 1.7 and 2.6 times the measured."}, "notes": ["BoltzTraP2 interpolated the bands from 1776 irreducible k-points. The sums over the Fermi surface are at 300 K, without spin–orbit coupling. The plasma frequency is Drude's, unscreened. All electrons are taken to have one mean free path λ, which isn't calculated. Correlations that make electrons heavier are left out.", "In reality an actinide's 5f bands are much changed by spin–orbit coupling and by correlation, which are left out, so these figures are only a rough guide wherever those bands reach the Fermi level.", "These are the figures of the magnetic order that is given, and can change much with that order.", "The remaining notes are on the crystal's structure and ground state.", "Nearly all the compounds of Am from which the hull is built are copies of like elements' compounds, so a missing competing phase is likelier than usual.", "A partly filled 5f shell has several states in r²SCAN, and a calculation can end in one that is up to 0.1 eV per atom above the lowest, with another gap and another ranking of the magnetic orders. In our tests against measurement, r²SCAN bound trivalent americium too weakly, by about 0.8 eV for each Am atom, and tetravalent by 0.4. So it can make americium divalent where it really isn't.", "The ground state's moments on americium are the spins alone, without the orbital moments that spin–orbit coupling brings. In trivalent americium, the usual kind, the orbital moment cancels the spin, so americium may really have no moment.", "r²SCAN puts the filled 5f levels of americium too high and the empty ones too low, which can close a gap, and then makes its magnetic order unreliable.", "r²SCAN can give a metal moments that are too large, or that the real one lacks, and can choose the wrong order."], "caution": "The crystal's structure or ground state is in some doubt; see the notes after the results.", "values": {"plasma_frequency_eV": 1.34, "rms_fermi_velocity_1e5_m_per_s": 1.69, "resistivity_times_mean_free_path_1e-16_ohm_m2": 50.4, "lowest_plasma_frequency_eV": 0.88, "highest_plasma_frequency_eV": 1.71, "resistivity_times_mean_free_path_along_best_axis_1e-16_ohm_m2": 33.9, "resistivity_times_mean_free_path_along_worst_axis_1e-16_ohm_m2": 98.1, "spin_polarisation_of_current_percent": 100}, "structure": {"cell": {"a": 4.049, "b": 13.946, "c": 13.879}, "sites": [["Rb", "4c", 0, 0.1036, 0.25], ["Cu", "4c", 0, 0.8323, 0.25], ["Am", "8f", 0, 0.3659, 0.0582], ["S", "4a", 0, 0, 0], ["S", "4c", 0, 0.4184, 0.25], ["S", "8f", 0, 0.2592, 0.6118]], "relaxed_in": "r²SCAN", "starting_structure": "a guess, made by putting other elements into another crystal's structure, with its cell estimated from like compounds, by learned potentials and a fit to DFT's volumes"}, "ground_state": {"method": "r²SCAN", "program": "dft", "energy_above_hull_meV_per_atom": 0, "magnetic_order": "ferromagnetic"}, "notes_on_the_results": {"notes": ["The plasma frequency is 1.71 eV along a, 1.28 along c and 0.88 along b, with a root mean square of 1.34.", "The resistivity times λ is 33.9 × 10⁻¹⁶ Ω m² along a, 50.3 along c and 98.1 along b, with a harmonic mean of 50.4.", "The mean plasma frequency is 1.34 eV for the majority spin and 0.00 eV for the minority spin, which add in squares. In these sums the two spins have 0.59 and 0.00 states per eV and atom. With one relaxation time, the current's spin polarisation is 100%, in favour of the majority spin.", "The remaining notes are on the crystal's structure and ground state.", "Spin–orbit coupling takes the ground state's density of states at the Fermi level from 0.61 to 0.81 per eV per atom. So large a change may come from a sharp peak, and is then unreliable."]}, "run_times": {"this_property": ["r²SCAN single point with band energies, 15 runs (16 atoms, 240 k-points, spin-polarised): from 2.3 min (bands at 50 k-points) to 8.7 min (bands at 320 k-points) on 16 vCPUs (Intel Xeon), summing to 77 min.", "BoltzTraP2, band interpolation and Boltzmann transport, 5 runs (16 atoms, 13 bands): from 3 s (50 irreducible k-points) to 18 s (1,776 irreducible k-points) on 4 vCPUs, summing to 37 s.", "Together these used 21 vCPU-hours."]}}